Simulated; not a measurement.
{"formula": "Ti3Cu2Zn3", "space_group": "Immm", "property": "a calculation that gave no result", "of": {"calculation": "magnetocrystalline anisotropy", "settings": {"functional": "r2SCAN", "self-consistent": false}}, "method": {"name": "magnetocrystalline anisotropy, for the crystal as relaxed in r²SCAN", "program": "dft"}, "notes": ["The remaining notes are on the crystal's structure and ground state.", "r²SCAN can give a metal moments that are too large, or that the real one lacks, and can choose the wrong order."], "structure": {"cell": {"a": 3.908, "b": 4.016, "c": 14.586}, "sites": [["Ti", "2a", 0, 0, 0], ["Ti", "4j", 0.5, 0, 0.3661], ["Cu", "4i", 0, 0, 0.2471], ["Zn", "2c", 0.5, 0.5, 0], ["Zn", "4j", 0.5, 0, 0.1385]], "relaxed_in": "r²SCAN", "starting_structure": "a calculated one from the Alexandria database"}, "ground_state": {"method": "r²SCAN", "program": "dft", "energy_above_hull_meV_per_atom": 34, "magnetic_order": "antiferromagnetic"}, "notes_on_the_results": {"notes": ["The anisotropy is not settled, since the spins' response to spin–orbit coupling could not be solved."]}, "run_times": {"this_calculation": ["r²SCAN single point with force-theorem magnetic anisotropy, stopped by an error (16 atoms, 200 k-points, spin-polarised): 81 s on 16 vCPUs (AMD EPYC)."]}}